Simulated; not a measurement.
{"formula": "Ag6AuSb", "space_group": "P4/mmm", "property": "optical response and colour of a metal", "method": {"name": "r²SCAN", "program": "dft", "known_error": "In our tests on 21 metals, its reflectance near 633 nm missed the measured one by 4 percentage points in the median, but by 19 to 28 in copper, TiN and AuAl₂, and in an earlier test by 38 in VN."}, "notes": ["The spectrum is that of independent particles, without local fields or spin–orbit coupling. The free electrons' damping isn't calculated, but taken as 0.1 eV. The transitions between bands are smeared by 0.1 eV, and their lifetimes, which would smooth peaks and dips, are left out.", "A reflectance is a flat surface's at normal incidence, and the colour is that of its mirror reflection in daylight. They and ε are means over polarisations. The film is free-standing and has that mean ε, and the sunlight is AM1.5G. The sphere is far smaller than the wavelength, and a value for a range is a mean over photon energy.", "r²SCAN puts the filled d bands of Ag too high, so any transitions from them begin too low, in a true metal by some tenths of an eV.", "The lowest plasmon is taken as the first energy at which ε₁ rises through zero with an ε₂ under 2, or under 5 if that zero is sharp."], "values": {"unscreened_plasma_energy_of_free_electrons_eV": 6.44, "least_unscreened_plasma_energy_over_polarisations_eV": 6.13, "polarisation_of_plasmon_and_onset": "along c", "lowest_plasmon_eV": null, "interband_onset_eV": null, "reflectance_percent": {"450 nm": 55, "550 nm": 72, "633 nm": 77, "650 nm": 77}, "permittivity_at_633_nm": {"ε1": -17, "ε2": 13}, "interband_ε2": {"0.5 eV": 77, "0.75 eV": 57, "1 eV": 47, "1.25 eV": 27, "1.5 eV": 19, "2 eV": 12, "3 eV": 7.4, "5 eV": 3.9}, "plasmonic_quality_−ε1/ε2_at_633_nm": 1.2, "colour_CIELAB": {"L*": 88, "a*": -1, "b*": 13, "C*": 13}, "sunlight_absorbed_by_an_opaque_piece_percent": 25, "daylight_through_a_10_nm_film_percent": 33, "width_of_hyperbolic_range_eV": 0.0, "absorption_of_a_small_sphere_in_water_um2_per_um3": {"400 to 700 nm": 23, "700 to 1350 nm": 2.9}, "mean_interband_ε2_from_800_to_2500_nm": 44}, "structure": {"cell": {"a": 5.863, "c": 4.263}, "sites": [["Ag", "2e", 0, 0.5, 0.5], ["Ag", "4j", 0.2433, 0.2433, 0], ["Au", "1b", 0, 0, 0.5], ["Sb", "1d", 0.5, 0.5, 0.5]], "relaxed_in": "r²SCAN", "starting_structure": "a calculated one from the Alexandria database"}, "ground_state": {"method": "r²SCAN", "program": "dft", "energy_above_hull_meV_per_atom": 45, "magnetic_order": "none"}, "notes_on_the_results": {"notes": ["The free electrons' plasma energy is 6.44 eV (6.1 across c and 7.0 along c). The plasmon is given for light polarised along c, where the crystal conducts best. That polarisation's ε₁ first rises through zero at 7.13 eV, but with an ε₂ of 2.6 that is too damped to count as a plasmon. With such a loss a zero counts only if its width is under a fifth of its energy, and this one's width is 7.06 eV. That polarisation has no plasmon up to 22 eV.", "For light polarised along c, the ε₂ of the transitions between bands is already over 1 at 0.3 eV, the lowest energy that is looked at, so no onset is given.", "At 633 nm, depending on the polarisation, it reflects 75% across c and 80% along c, a contrast of 4 points by the unrounded values.", "The absorption of a small sphere of it in water has no strong, clear peak between 0.5 and 5 eV, but rises to 103 μm² per μm³ by 5 eV. The sphere's plasmon needs ε₁ near −3.5 and a small ε₂.", "From 7.14 eV to 7.38 eV, ε₁ is negative for one polarisation and positive for another. But to count as hyperbolic it has to be larger in size than ε₂ in both, and no such range is 0.05 eV wide. Within that stretch it comes nearest at 7.19 eV, where ε is −0.04 + 2.7i across c and 0.03 + 2.7i along c."]}, "run_times": {"this_property": ["r²SCAN single point with independent-particle optics (8 atoms, 432 k-points, 120 bands, k·p interpolation between the k-points): 68 s on 4 vCPUs (AMD EPYC)."]}}